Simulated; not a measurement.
{"formula": "Fe2NiGa", "space_group": "I4/mmm", "property": "electric field gradients and quadrupole couplings", "method": {"name": "r²SCAN", "program": "our DFT code", "known_error": "In our tests on 74 crystals, none a known magnet or with a U, 83 quadrupole couplings lay typically 10% from the measured ones, but small ones can be far off, and in four salts with nearly degenerate d orbitals Fe's Mössbauer splittings were mostly 1.6 to 3 times too large."}, "notes": ["The gradients are for atoms at rest. Vzz is the tensor's principal value of largest size. A coupling is the size of eQVzz/h, for the isotope's tabulated quadrupole moment Q (Stone, IAEA, INDC(NDS)-0833, 2021).", "The gradient at Ni is less sure than the known error says. In our repeats of gradients over 0.3 × 10²¹ V/m² that passed our other checks, our DFT code's and VASP's sizes differed by over a quarter at 17 of 48 sites of Ni and 12 of 44 of Ir, against 4% of all others.", "The gradients are those of the magnetic state, whose order, uneven filling of the orbitals or slight distortion can give a site a gradient or an asymmetry that the structure's symmetry forbids. Where it makes a site's atoms differ, the largest is given. An NQR line leaves out the hyperfine field of that order, which would split it.", "The remaining notes are on the crystal's structure and ground state.", "r²SCAN puts the magnetic metals Cr, Fe and Co too low in energy beside many of their compounds, so one that has been made can seem unstable, most of all where that element is among its competing phases.", "r²SCAN can give a metal moments that are too large, or that the real one lacks, and can choose the wrong order."], "caution": "Some of these results are doubtful; see the notes after them.", "structure": {"cell": {"a": 3.521, "c": 7.674}, "sites": [["Fe", "4d", 0, 0.5, 0.25], ["Ni", "2a", 0, 0, 0], ["Ga", "2b", 0, 0, 0.5]], "relaxed_in": "r²SCAN", "starting_structure": "a calculated one from the Alexandria database"}, "values": {"sites": {"Fe": {"Vzz_1e21_V_per_m2": 4.41, "asymmetry": 0.0}, "Ni": {"Vzz_1e21_V_per_m2": -1.83, "asymmetry": 0.0, "isotope": "61Ni", "quadrupole_coupling_size_MHz": 7.17, "highest_NQR_line_MHz": 3.58}, "Ga": {"Vzz_1e21_V_per_m2": -2.42, "asymmetry": 0.0, "Vzz_axis": "along c", "isotope": "69Ga", "quadrupole_coupling_size_MHz": 9.99, "highest_NQR_line_MHz": 4.99}}}, "ground_state": {"method": "r²SCAN", "program": "our DFT code", "energy_above_hull_meV_per_atom": 66, "magnetic_order": "ferromagnetic"}, "notes_on_the_results": {"notes": ["By Löwdin's projections, Ga's p orbital along the axis of Vzz holds 1.04 electrons, and the two across it 0.91 each on average. These counts move charge from anions to cations, so they compare only between sites with like neighbours, and to about 0.03 electron. In our tests an imbalance of under 0.2 electron followed the gradient poorly.", "At Fe and Ni, a coarser mesh of k-points may change the gradient by up to a quarter, or by 0.04 × 10²¹ V/m² where it is small.", "The remaining notes are on the crystal's structure and ground state.", "Another structure of this formula, one from OQMD in space group F-43m, lies 38 meV per atom below the crystal."]}, "run_times": {"this_property": ["Our DFT code, r²SCAN single point with electric field gradients, 2 runs (4 atoms, spin-polarised): 30 s (9,216 k-points) and 1.9 min (23,328 k-points) on 16 vCPUs.", "Our DFT code, r²SCAN single point (4 atoms, 4,800 k-points, spin-polarised): 2.6 min on 4 vCPUs (Intel Xeon).", "Together these used 49 vCPU-minutes."]}}